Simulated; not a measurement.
{"formula": "Sr4NiRe2O12", "space_group": "R-3m", "property": "electronic permittivity and Born charges", "method": {"name": "HSE06 perturbation theory, with the ions held, on the structure from r²SCAN+U (U = 2.4 eV on Ni), in its magnetic order", "program": "dft", "known_error": "In our tests of HSE06 on 15 magnetic insulators, beside four in which it gave no value or didn't finish, the electronic permittivity was typically 6% from the measured one, and no crystal's mean error was much over 10%, except in two compounds of Eu, whose values were 20 and 51% too high."}, "notes": ["The indices and the reflectance, at normal incidence, hold well below the gap and above the vibrations, and the polarisability is by Clausius and Mossotti's relation. A single permittivity is a mean over directions, and the single index and the reflectance follow from the mean electronic permittivity. The principal indices are listed lowest first, and the birefringence is their spread.", "Tensors have x along a and y in the plane of a and b, and a Born tensor is that of the atom at its site's listed position, with a row for each direction of the field. An element's sites are numbered in the structure's order.", "The values leave out spin–orbit coupling.", "The remaining notes are on the crystal's structure and ground state.", "In our tests on oxides of divalent Mn or Ni, the gap in r²SCAN with a U was mostly too narrow, by up to 1.8 eV.", "With spin–orbit coupling a gap in r²SCAN+U is usually too narrow, so it needn't be nearer the real one than the gap without.", "r²SCAN+U can choose the wrong magnetic order, or give one to a crystal that really has none."], "caution": "Some of these results are doubtful; see the notes after them.", "values": {"electronic_permittivity": 4.52, "refractive_index": 2.13, "principal_refractive_indices": [2.113, 2.132, 2.132], "birefringence": 0.019, "reflectance_below_the_gap": 0.13, "electronic_polarisability_Å3_per_formula_unit": 30.4, "electronic_permittivity_tensor": [[4.54, 0, 0], [0, 4.54, 0], [0, 0, 4.46]], "born_charges_e": [{"site": "Sr1", "mean": 2.93, "tensor": [[2.92, 0, 0], [0, 2.92, 0], [0, 0, 2.95]]}, {"site": "Sr2", "mean": 2.55, "tensor": [[2.66, 0, 0], [0, 2.66, 0], [0, 0, 2.35]]}, {"site": "Ni", "mean": 2.53, "tensor": [[2.59, 0, 0], [0, 2.59, 0], [0, 0, 2.41]]}, {"site": "Re", "mean": 7.58, "tensor": [[7.74, 0, 0], [0, 7.74, 0], [0, 0, 7.25]]}, {"site": "O1", "mean": -2.49, "tensor": [[-2.97, 0.76, -1.09], [0.76, -2.09, 0.63], [-0.94, 0.54, -2.4]]}, {"site": "O2", "mean": -2.29, "tensor": [[-2.76, 0.73, -0.71], [0.73, -1.92, 0.41], [-1.13, 0.65, -2.18]]}]}, "structure": {"cell": {"a": 5.525, "c": 26.781}, "sites": [["Sr", "6c", 0, 0, 0.1319], ["Sr", "6c", 0, 0, 0.292], ["Ni", "3a", 0, 0, 0], ["Re", "6c", 0, 0, 0.4206], ["O", "18h", 0.1594, 0.8406, 0.6231], ["O", "18h", 0.1622, 0.8378, 0.4563]], "relaxed_in": "r²SCAN+U (U = 2.4 eV on Ni)", "starting_structure": "a calculated one from the Open Quantum Materials Database"}, "ground_state": {"method": "r²SCAN+U", "program": "dft", "energy_above_hull_meV_per_atom": 0, "magnetic_order": "ferromagnetic", "kind_of_order_is_decided_in_this_method": false}, "notes_on_the_results": {"notes": ["The structure's stability wasn't tested in HSE06. In r²SCAN+U a vibration at Γ is imaginary, at 99i cm⁻¹.", "The remaining notes are on the crystal's structure and ground state.", "The magnetic order is undecided, since the lowest states are too close to rank with confidence."]}, "run_times": {"this_property": ["HSE06 single point (19 atoms, 25 k-points, spin-polarised): 24 s on 16 vCPUs (AMD EPYC).", "HSE06 DFPT permittivity and Born charges with their ground state (19 atoms, 25 k-points, further k-points of its own for the field's response, spin-polarised): 5.5 min on 32 vCPUs (AMD EPYC).", "Together these used 3.0 vCPU-hours."]}}